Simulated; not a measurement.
{"reaction": "[Ru(C₃H₂O₄)(H₂O)₄]⁺ + C₃H₂O₄²⁻ ⇌ [Ru(C₃H₂O₄)₂(H₂O)₂]⁻ + 2 H₂O", "what": "Binding of C₃H₂O₄²⁻, to give Ru(III) with 2 × malonate, at a net charge of −1", "ligand": {"name": "malonate", "as_a_neutral_molecule": "C₃H₄O₄", "SMILES_without_its_movable_protons,_and_with_its_donors_numbered": "[O-:1]C(=[O:2])CC([O-:3])=[O:4]"}, "about": "An equilibrium in water at 25 °C and infinite dilution, of the sort that decides what wet etches, cleans and polishes dissolve and keep in solution. A complex here has one central atom, and is given in its lowest form found, with whatever number of bound waters that has. Ions and ligands are crossed to fill series, so many of these species would really precipitate, polymerise or react further, or form too slowly to be seen, and none of that is considered.", "series": ["Binding of C₃H₂O₄²⁻, to give M(III) with 2 × malonate, at a net charge of −1", "Binding of L, with a charge of −2, to give Ru(III) with 2 × L, at a net charge of −1", "Binding of C₃H₂O₄²⁻, to give Ru(III) with n × malonate, at a net charge of +3 − 2n"], "method": {"solvent": "There are two models of the water, both inside a continuum. The fuller one gives each solute 12 explicit outer waters, beyond any that are bound to its centre. The other has no outer waters. The continuum has no hydrogen bonds, and hydrates small or highly charged ions too weakly, so without outer waters a reaction that neutralises charge is often too favourable by many powers of ten.", "structures": "The learned potential OrbMol-v2, with a cheap continuum and corrections from DFT, searched the number of bound waters, the donors, the protons' places, the shape and the conformation. The lowest forms were then relaxed in B3LYP-D4 by PySCF, in C-PCM water with SMD's radii, with def2-SVP on H to F, def2-TZVP on heavier atoms (less the main groups' f functions), and diffuse functions on N, chalcogens and halogens. They were ranked by their free energy in ωB97M-V, the main method, less 8 kJ/mol for each bound water, which is our estimate of its gain from outer waters. The lowest was given outer waters, as were any close second and any likely form with one or two more bound waters, which may last only among outer ones. The lowest of those was then taken, by that method and the potential's vibrations, or by DFT's own where those were in doubt. It's used in every method. The model with no outer waters uses the form from which that cluster was begun, which needn't be its own lowest. Except under its clusters, a species is described below as it is with no outer waters.", "outer_waters": "The learned potential searched about 250 arrangements of the outer waters on that form, and B3LYP-D4 relaxed the whole of the likeliest cluster in which the solute keeps its protons and ligands. Its vibrations are from one-sided differences of DFT's forces, less the potential's estimate of their anharmonic error. A solute X has the chemical potential of X(H₂O)₁₂, less that of (H₂O)₁₂ at a twelfth of the liquid's concentration. One minimum so stands for the liquid's many arrangements. Bound waters may come off as it relaxes, which leaves more than 12 outer ones, and those further ones are subtracted at water's own chemical potential. The solute's conformation isn't searched again among the waters, so it may keep an inner hydrogen bond that they would really open. A free ligand, or an ion with only water's ligands, usually has the mean of two or three independent searches. Any CCSD(T) value with outer waters is ωB97M-V's, plus what CCSD(T) changes in the reaction without them, in which each proton is for this counted as H₃O⁺ less H₂O. There is none if a species has another form among the waters.", "free_energies": "All methods share the terms for nuclear motion: a rigid rotor with B3LYP-D4's unscaled harmonic vibrations, from differences of its forces, with Grimme's free-rotor entropy for modes under about 100 cm⁻¹. Small imaginary wavenumbers, which waters' nearly free turns often give, count as real. The terms include the spin's multiplicity and the symmetry number, which for a complex and its clusters is that of its donors on the nearest ideal polyhedron, halved if it's chiral and its ligand isn't. A linear complex has the whole molecule's, if that is larger. Other forms, conformers and orbital degeneracy aren't counted. Solutes are at 1 mol/L, and water is the pure liquid.", "stand_ins": "So it searched again, with a closed-shell element standing in for the centre, for the forms and outer waters of [Ru(C₃H₂O₄)₂(H₂O)₂]⁻. DFT relaxed both results with the real element, and the second was taken if it was clearly lower or a new form.", "energies": "Final energies are single points by PySCF, in the def2-TZVPD basis with density fitting, in SMD's continuum of water at 25 °C, with SMD18's radii for Br and I and at least 2 Å for each metal. Elements past Kr have def2's scalar-relativistic core potentials, and there is no other relativity, no spin–orbit coupling and no counterpoise correction. The second continuum is C-PCM, with 1.2 times the van der Waals radii (1.32 Å for H, and at least 2.4 Å for metals) and no surface tensions. The values in a vacuum are on the same structures. There most ions with two or more negative charges don't bind their last electrons, which only the basis holds in. Open shells are unrestricted. Several fillings of the centre's open shell were tried where its levels lie close.", "water": "With outer waters, a water molecule's chemical potential is the step from (H₂O)₁₂ to (H₂O)₁₃, by the means of about 16 searches of each. Without them, it's that of one molecule in the continuum, at 55.34 mol/L.", "properties": "Charges, spins and Wiberg's bond orders are of ωB97M-V's orbitals in SMD, in intrinsic atomic orbitals that are built on the free atoms' Hartree–Fock orbitals. The frontier levels are that calculation's too, where the lowest empty one is often a diffuse state, and the dipole is about the centre of mass.", "tests": "Of 464 species that were searched again with twice the starts, 13 came out over 14 kJ/mol lower with outer waters, which is 2.5 powers of ten in a constant, and 13 as much higher. The largest fall was 25 kJ/mol. Of 925 searches of outer waters on ions that had several, 1 ended over 25 kJ/mol above their middle one, or the lower of two. Such a stray is left out, but wouldn't be noticed in a complex with a ligand, which nearly always has only one. In 189 reactions with no outer waters, ωB97M-V/def2-QZVPPD was 2.9 kJ/mol from the main method on average (4.2% of their free energies' mean size). In 189 reactions with no outer waters, ωB97M-V by Psi4 was 0.9 kJ/mol from the main method on average (1.3% of their free energies' mean size).", "runs": "The runs below include those on rival forms, whose warnings needn't apply to the forms that are used."}, "results": [{"model": "with 12 outer waters", "equation": "[Ru(C₃H₂O₄)(H₂O)₄]⁺ + C₃H₂O₄²⁻ ⇌ [Ru(C₃H₂O₄)₂(H₂O)₂]⁻ + 2 H₂O", "known_error": "Against 553 binding constants that were measured, or follow from measured constants, ωB97M-V's values with 12 outer waters were 2.5 powers of ten off on average (50% of their mean size), with a mean error of +1.8. The other methods' average misses were: PBE0-D3(BJ) 3.3, r²SCAN-D4 2.9, CCSD(T) 2.5 (on 131). Between like-charged cases that differ only in the ion or the ligand, the 2741 changes were off by 67% of their measured mean size, and 92% of the 1754 of a power of ten or more had the right sign. Within one oxidation state, the 2708 changes were off by 67% of their measured mean size, and 92% of the 1736 of a power of ten or more had the right sign. The check of ωB97M-V, whose marks were 2 powers of ten, 50% and 85%, was missed. For the 172 with a ligand that we class, like this one, as binding by two donors, the mean error was +2.3, with a standard deviation of 1.8. For the 7 with this case's charges, the mean error was +0.3, with a standard deviation of 2.8. For the 6 with this ligand, the mean error was +1.2, with a standard deviation of 2.1. Too few have this ion to give an error for those.", "scatter": "Independent searches of one solute's outer waters scatter by about 6 kJ/mol, which here is a standard deviation of about 1.5 in the value.", "log₁₀ K of binding": {"ωB97M-V": 6.4, "PBE0-D3(BJ)": 7.6, "r²SCAN-D4": 6.4}, "agreement": "The 3 methods agree in sign, and span 1.2, or 19% of ωB97M-V's value. They share the structures and the model of the water, whose errors aren't in that spread."}, {"model": "with no outer waters", "equation": "[Ru(C₃H₂O₄)(H₂O)₄]⁺ + C₃H₂O₄²⁻ ⇌ [Ru(C₃H₂O₄)₂(H₂O)₂]⁻ + 2 H₂O", "known_error": "Against 553 binding constants that were measured, or follow from measured constants, ωB97M-V's values with no outer waters were 9.3 powers of ten off on average (185% of their mean size), with a mean error of +9.3. The other methods' average misses were: PBE0-D3(BJ) 10.0, r²SCAN-D4 10.1, LC-ωPBE-D3(BJ) 10.4, CCSD(T) 9.1 (on 188). Between like-charged cases that differ only in the ion or the ligand, the 2741 changes were off by 121% of their measured mean size, and 93% of the 1754 of a power of ten or more had the right sign. Within one oxidation state, the 2708 changes were off by 120% of their measured mean size, and 93% of the 1736 of a power of ten or more had the right sign. The check of ωB97M-V, whose marks were 2 powers of ten, 50% and 85%, was missed. For the 172 with a ligand that we class, like this one, as binding by two donors, the mean error was +9.8, with a standard deviation of 4.6. For the 7 with this case's charges, the mean error was +9.1, with a standard deviation of 3.3. For the 6 with this ligand, the mean error was +11.8, with a standard deviation of 3.9. Too few have this ion to give an error for those.", "log₁₀ K of binding": {"ωB97M-V": 21.7, "PBE0-D3(BJ)": 22.0, "r²SCAN-D4": 22.7, "LC-ωPBE-D3(BJ)": 21.7}, "agreement": "The 4 methods agree in sign, and span 1.0, or 5% of ωB97M-V's value. They share the structures and the model of the water, whose errors aren't in that spread.", "in_another_continuum": {"ωB97M-V in C-PCM": 31.4}}], "free_energy's_parts_kJ_per_mol": {"ωB97M-V energy in a vacuum": -1134.9, "ωB97M-V SMD solvation": 1020.0, "B3LYP-D4 nuclear motion, with spin and symmetry": -8.8, "total with no outer waters": -123.8, "ωB97M-V change to the model with outer waters": 87.5, "total with 12 outer waters": -36.3}, "species": [{"species": "[Ru(C₃H₂O₄)(H₂O)₄]⁺", "spin": "doublet", "spins_tried": ["doublet"], "ωB97M-V_⟨S²⟩": 0.753, "coordination_number": 6, "shape": "octahedral", "opposite_each_other": ["H₂O and H₂O", "H₂O and carboxyl O of C₃H₂O₄", "H₂O and carboxyl O of C₃H₂O₄"], "bonds_to_the_centre": [{"donor": "carboxyl O of C₃H₂O₄", "B3LYP-D4_lengths_Å": [1.97, 2.023], "ωB97M-V_bond_orders": [0.55, 0.45]}, {"donor": "H₂O", "B3LYP-D4_lengths_Å": [2.045, 2.053, 2.083, 2.125], "ωB97M-V_bond_orders": [0.38, 0.38, 0.32, 0.29]}], "ωB97M-V_charges_e": {"Ru": 1.39, "C₃H₂O₄": -1.29, "H₂O, on average": 0.22}, "ωB97M-V_spin_on_the_centre": 0.92, "most_positive_proton": {"on": "O", "ωB97M-V_charge_e": 0.453, "B3LYP-D4_bond_length_Å": 0.974}, "ωB97M-V_levels_eV": {"highest filled": -9.666, "lowest empty": -1.227}, "ωB97M-V_dipole_D": 25.05, "ωB97M-V_SMD_solvation_energy_kJ_per_mol": -530.4, "B3LYP-D4_zero_point_energy_kJ_per_mol": 414.6, "symmetry_number": 2, "searched": {"relaxations by the learned potential": 880, "constitutions ranked by DFT": 72, "forms that DFT began to relax": 22}, "other_forms": [{"form": "[Ru(C₃H₃O₄)(OH)(H₂O)₄]⁺", "spin": "doublet", "shape": "octahedral", "donors": {"carboxyl O of C₃H₃O₄": 1, "H₂O": 4, "OH": 1}, "the_ligands'_movable_protons_are_on": {"carboxyl O": 1}, "free_energy_above_it_with_no_outer_waters_kJ_per_mol": {"ωB97M-V": 10.4, "PBE0-D3(BJ)": 10.6, "r²SCAN-D4": 6.2, "LC-ωPBE-D3(BJ)": 17.7}}], "forms_compared_with_outer_waters": {"about": "Each is from its own search, and as DFT left it. Their free energies are by ωB97M-V and the learned potential's vibrations, and are unsure by about 10 kJ/mol. ", "forms": [{"form": "[Ru(C₃H₂O₄)(H₂O)₄]⁺", "spin": "doublet", "shape": "octahedral", "donors": {"carboxyl O of C₃H₂O₄": 2, "H₂O": 4}, "free_energy_kJ_per_mol": 0}, {"form": "[Ru(C₃H₃O₄)(OH)(H₂O)₄]⁺", "spin": "doublet", "shape": "octahedral", "donors": {"carboxyl O of C₃H₃O₄": 1, "H₂O": 4, "OH": 1}, "the_ligands'_movable_protons_are_on": {"carboxyl O": 1}, "free_energy_kJ_per_mol": 40}]}, "its_clusters_with_outer_waters": [{"hydrogen_bonds_given_to_the_outer_waters": 8, "hydrogen_bonds_taken_from_them": 4, "ωB97M-V_charge_on_them_e": 0.52, "B3LYP-D4_bonds_to_the_centre_Å": {"carboxyl O of C₃H₂O₄": [1.991, 2.029], "H₂O": [2.039, 2.042, 2.069, 2.132]}, "ωB97M-V_chemical_potential_less_that_with_no_outer_waters_kJ_per_mol": -76.7}]}, {"species": "C₃H₂O₄²⁻", "spin": "singlet", "ωB97M-V_most_negative_donor's_charge_e": -0.79, "ωB97M-V_levels_eV": {"highest filled": -9.178, "lowest empty": 1.145}, "ωB97M-V_dipole_D": 4.65, "ωB97M-V_SMD_solvation_energy_kJ_per_mol": -908.0, "B3LYP-D4_zero_point_energy_kJ_per_mol": 134.9, "symmetry_number": 1, "searched": {"relaxations by the learned potential": 176, "constitutions ranked by DFT": 1, "forms that DFT began to relax": 2}, "its_clusters_with_outer_waters": [{"hydrogen_bonds_given_to_the_outer_waters": 0, "hydrogen_bonds_taken_from_them": 9, "ωB97M-V_charge_on_them_e": -0.65, "ωB97M-V_chemical_potential_less_that_with_no_outer_waters_kJ_per_mol": -29.5}, {"hydrogen_bonds_given_to_the_outer_waters": 0, "hydrogen_bonds_taken_from_them": 9, "ωB97M-V_charge_on_them_e": -0.65, "ωB97M-V_chemical_potential_less_that_with_no_outer_waters_kJ_per_mol": -34.2}, {"hydrogen_bonds_given_to_the_outer_waters": 0, "hydrogen_bonds_taken_from_them": 9, "ωB97M-V_charge_on_them_e": -0.63, "ωB97M-V_chemical_potential_less_that_with_no_outer_waters_kJ_per_mol": -34.3}]}, {"species": "[Ru(C₃H₂O₄)₂(H₂O)₂]⁻", "spin": "doublet", "spins_tried": ["doublet", "quartet"], "ωB97M-V_⟨S²⟩": 0.754, "coordination_number": 6, "shape": "octahedral", "opposite_each_other": ["H₂O and carboxyl O of C₃H₂O₄", "H₂O and carboxyl O of C₃H₂O₄", "carboxyl O of C₃H₂O₄ and carboxyl O of C₃H₂O₄"], "bonds_to_the_centre": [{"donor": "carboxyl O of C₃H₂O₄", "B3LYP-D4_lengths_Å": [2.004, 2.011, 2.024, 2.024], "ωB97M-V_bond_orders": [0.47, 0.46, 0.43, 0.43]}, {"donor": "H₂O", "B3LYP-D4_lengths_Å": [2.116, 2.12], "ωB97M-V_bond_orders": [0.29, 0.29]}], "ωB97M-V_charges_e": {"Ru": 1.34, "C₃H₂O₄, on average": -1.36, "H₂O, on average": 0.19}, "ωB97M-V_spin_on_the_centre": 0.91, "most_positive_proton": {"on": "O", "ωB97M-V_charge_e": 0.443, "B3LYP-D4_bond_length_Å": 0.973}, "ωB97M-V_levels_eV": {"highest filled": -9.01, "lowest empty": -0.714}, "ωB97M-V_dipole_D": 14.82, "ωB97M-V_SMD_solvation_energy_kJ_per_mol": -356.8, "B3LYP-D4_zero_point_energy_kJ_per_mol": 423.2, "symmetry_number": 1.0, "searched": {"relaxations by the learned potential": 4256, "constitutions ranked by DFT": 389, "forms that DFT began to relax": 79}, "other_forms": [{"form": "[Ru(C₃H₂O₄)(C₃H₃O₄)(OH)(H₂O)₂]⁻", "spin": "doublet", "shape": "octahedral", "donors": {"carboxyl O of C₃H₃O₄": 1, "carboxyl O of C₃H₂O₄": 2, "H₂O": 2, "OH": 1}, "the_ligands'_movable_protons_are_on": {"carboxyl O": 1}, "free_energy_above_it_with_no_outer_waters_kJ_per_mol": {"ωB97M-V": 30.6, "PBE0-D3(BJ)": 24.8, "r²SCAN-D4": 20.3, "LC-ωPBE-D3(BJ)": 32.0}}], "B3LYP-D4_harmonic_wavenumbers_cm⁻¹": "45 49 62 80 116 121 122 132 137 154 166 169 192 205 221 252 260 305 322 347 355 385 397 450 452 459 478 556 565 574 574 648 650 735 746 752 762 820 824 947 952 966 969 978 979 1165 1167 1293 1299 1301 1304 1376 1392 1393 1407 1593 1595 1624 1627 1643 1664 3059 3059 3165 3166 3718 3720 3789 3795", "B3LYP-D4_atoms_Å": "Ru 0.000 0.000 0.000; O 1.580 -1.058 -0.693; C 1.628 -1.595 -1.874; O 2.623 -2.217 -2.261; C 0.434 -1.417 -2.805; C -0.948 -1.679 -2.220; O -1.248 -1.157 -1.070; O -1.766 -2.358 -2.850; H 0.572 -2.044 -3.692; H 0.443 -0.362 -3.128; O -1.523 1.055 0.815; C -2.360 1.768 0.126; O -3.297 2.368 0.664; C -2.185 1.833 -1.387; C -0.779 2.092 -1.910; O 0.207 1.406 -1.413; O -0.593 2.924 -2.803; H -2.865 2.587 -1.797; H -2.490 0.847 -1.779; O 1.335 1.094 1.231; O -0.163 -1.416 1.564; H -1.044 -1.452 1.976; H 1.927 1.691 0.742; H 0.889 1.652 1.892; H 0.468 -1.286 2.292", "its_clusters_with_outer_waters": [{"hydrogen_bonds_given_to_the_outer_waters": 4, "hydrogen_bonds_taken_from_them": 7, "ωB97M-V_charge_on_them_e": -0.07, "B3LYP-D4_bonds_to_the_centre_Å": {"carboxyl O of C₃H₂O₄": [2.023, 2.025, 2.035, 2.041], "H₂O": [2.071, 2.072]}, "ωB97M-V_chemical_potential_less_that_with_no_outer_waters_kJ_per_mol": -39.9}], "the_first_cluster's_B3LYP-D4_atoms_Å": "Ru 0.000 0.000 0.000; O 1.692 -0.989 -0.568; C 1.788 -1.684 -1.653; O 2.814 -2.327 -1.922; C 0.613 -1.682 -2.622; C -0.734 -2.022 -2.005; O -1.136 -1.355 -0.983; O -1.435 -2.927 -2.498; H 0.819 -2.361 -3.454; H 0.533 -0.656 -3.018; O -1.660 0.976 0.658; C -2.500 1.595 -0.111; O -3.480 2.201 0.344; C -2.279 1.541 -1.616; C -0.875 1.877 -2.099; O 0.133 1.283 -1.560; O -0.722 2.705 -3.014; H -3.001 2.198 -2.110; H -2.481 0.502 -1.927; O 1.216 1.291 1.071; O -0.104 -1.210 1.678; H -0.809 -1.930 1.665; H 1.441 2.163 0.633; H 0.937 1.473 2.008; H 0.775 -1.628 1.891; O 0.530 1.547 3.655; H -0.429 1.285 3.673; H 0.573 2.430 4.052; O -3.869 2.845 3.003; H -4.789 2.629 3.218; H -3.768 2.612 2.048; O -1.981 -3.034 1.813; H -2.630 -2.556 2.383; H -2.453 -3.250 0.974; O -3.536 -1.534 3.528; H -3.033 -0.681 3.502; H -4.417 -1.314 3.188; O 2.423 -2.002 1.988; H 2.535 -1.636 1.089; H 2.668 -1.274 2.611; O 1.827 3.700 -2.752; H 0.924 3.347 -2.949; H 1.831 4.601 -3.109; O -3.272 -3.684 -0.562; H -3.406 -4.639 -0.653; H -2.661 -3.438 -1.299; O -0.135 -4.991 -3.940; H 0.823 -4.808 -3.821; H -0.587 -4.264 -3.461; O -2.059 0.788 3.349; H -2.703 1.524 3.472; H -1.924 0.797 2.370; O 1.849 3.626 -0.012; H 2.729 3.913 0.275; H 1.872 3.665 -1.003; O 2.630 -4.464 -3.653; H 3.100 -5.188 -3.211; H 2.724 -3.692 -3.044; O 2.827 -0.039 3.876; H 2.013 0.512 3.847; H 3.551 0.578 3.691"}], "run_times": ["a search by a learned potential (OrbMol-v2, with a cheap continuum), with single points by B3LYP-D4 in C-PCM water in PySCF, 6 runs (25 to 31 atoms): 477 to 1,448 s each on 16 vCPUs (AMD EPYC, Intel Xeon).", "relaxation of the likeliest forms by B3LYP-D4 in C-PCM water, in PySCF, 16 runs (22 to 31 atoms): 425 to 9,097 s each on 16 vCPUs (AMD EPYC, Intel Xeon).", "a search by a learned potential (OrbMol-v2, with a cheap continuum), with single points and forces by B3LYP-D4 in C-PCM water in PySCF, 6 runs (25 to 34 atoms): 895 to 2,339 s each on 16 vCPUs (AMD EPYC).", "a search by a learned potential (OrbMol-v2, with a cheap continuum), with single points by B3LYP-D4 in C-PCM water in PySCF, 2 runs (3 to 9 atoms): 18 to 68 s each on 8 vCPUs (AMD EPYC).", "relaxation of the likeliest forms by B3LYP-D4 in C-PCM water, in PySCF, 2 runs (3 to 9 atoms): 17 to 71 s each on 4 vCPUs (AMD EPYC).", "vibrations by B3LYP-D4 in C-PCM water, in PySCF, 2 runs (3 to 9 atoms): 5 to 139 s each on 4 vCPUs (AMD EPYC).", "def2-TZVPD single points in PySCF, in four functionals in SMD water, and in ωB97M-V also in C-PCM and a vacuum, 12 runs (3 to 25 atoms): 11 to 2,177 s each on 4 vCPUs (AMD EPYC, Intel Xeon).", "vibrations by B3LYP-D4 in C-PCM water, in PySCF, 2 runs (22 to 25 atoms): 914 to 1,257 s each on 16 vCPUs (AMD EPYC).", "a search of outer waters by a learned potential (OrbMol-v2, with a cheap continuum), 6 runs (45 to 61 atoms): 724 to 1,464 s each on 32 vCPUs (AMD EPYC, Intel Xeon).", "relaxation with outer waters by B3LYP-D4 in C-PCM water, in PySCF, 4 runs (58 to 61 atoms): 1,500 to 4,374 s each on 32 vCPUs (AMD EPYC).", "def2-TZVPD single points in PySCF, in three functionals in SMD water, 3 runs (58 to 61 atoms): 1,259 to 1,438 s each on 32 vCPUs (AMD EPYC).", "vibrations with outer waters by B3LYP-D4 in C-PCM water, in PySCF, 13 runs (45 to 61 atoms): 1,426 to 3,803 s each on 32 vCPUs (AMD EPYC).", "relaxation with outer waters by B3LYP-D4 in C-PCM water, in PySCF, 3 runs (45 atoms): 764 to 1,092 s each on 16 vCPUs (AMD EPYC, Intel Xeon).", "def2-TZVPD single points in PySCF, in three functionals in SMD water, 3 runs (45 atoms): 601 to 664 s each on 16 vCPUs (AMD EPYC).", "a search by a learned potential (OrbMol-v2, with a cheap continuum and a closed-shell stand-in for the centre), with single points by B3LYP-D4 in C-PCM water in PySCF, 2 runs (31 atoms): 1,710 to 1,749 s each on 16 vCPUs (AMD EPYC).", "a search by a learned potential (OrbMol-v2, with a cheap continuum and a closed-shell stand-in for the centre), with single points and forces by B3LYP-D4 in C-PCM water in PySCF, 4 runs (31 atoms): 1,915 to 3,660 s each on 16 vCPUs (AMD EPYC).", "def2-TZVPD single points in PySCF, in four functionals in SMD water, and in ωB97M-V also in C-PCM and a vacuum, 23 runs (22 to 31 atoms): 920 to 3,048 s each on 8 vCPUs (AMD EPYC, Intel Xeon).", "vibrations by B3LYP-D4 in C-PCM water, in PySCF, 2 runs (25 to 28 atoms): 758 to 1,108 s each on 32 vCPUs (AMD EPYC).", "a search of outer waters by a learned potential (OrbMol-v2, with a cheap continuum), with a closed-shell stand-in for the centre (61 atoms): 2,067 s on 32 vCPUs (AMD EPYC)."]}